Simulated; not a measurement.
{"formula": "Y4Rh7Ge6", "space_group": "Im-3m", "property": "optical response and colour of a metal", "method": {"name": "r²SCAN", "program": "dft", "known_error": "In our tests on 21 metals, its reflectance near 633 nm missed the measured one by 4 percentage points in the median, but by 19 to 28 in copper, TiN and AuAl₂, and in an earlier test by 38 in VN."}, "notes": ["The spectrum is that of independent particles, without local fields or spin–orbit coupling. The free electrons' damping isn't calculated, but taken as 0.1 eV. The transitions between bands are smeared by 0.1 eV, and their lifetimes, which would smooth peaks and dips, are left out.", "A reflectance is a flat surface's at normal incidence, and the colour is that of its mirror reflection in daylight. They and ε are means over polarisations. The film is free-standing and has that mean ε, and the sunlight is AM1.5G. The sphere is far smaller than the wavelength, and a value for a range is a mean over photon energy. The dip is the lowest clear local minimum from 390 to 750 nm, and its place is only rough.", "The lowest plasmon is taken as the first energy at which ε₁ rises through zero with an ε₂ under 2, or under 5 if that zero is sharp. The strongest peak of energy loss can lie far higher. Over 8 eV ε₁ often grazes zero, so the plasmon can be many eV wide, and another zero could have counted. Its energy hasn't been tested against measurement."], "values": {"unscreened_plasma_energy_of_free_electrons_eV": 2.83, "lowest_plasmon_eV": 16.55, "interband_onset_eV": null, "reflectance_percent": {"450 nm": 45, "550 nm": 55, "633 nm": 56, "650 nm": 56}, "permittivity_at_633_nm": {"ε1": 5.3, "ε2": 28}, "dip_in_reflectance": {"wavelength_nm": 450, "reflectance_percent": 45}, "interband_ε2": {"0.5 eV": 62, "0.75 eV": 26, "1 eV": 16, "1.25 eV": 16, "1.5 eV": 22, "2 eV": 27, "3 eV": 17, "5 eV": 9.1}, "colour_CIELAB": {"L*": 79, "a*": -1, "b*": 8, "C*": 8}, "sunlight_absorbed_by_an_opaque_piece_percent": 47, "daylight_through_a_10_nm_film_percent": 20, "absorption_of_a_small_sphere_in_water_um2_per_um3": {"400 to 700 nm": 13, "700 to 1350 nm": 4.2}, "mean_interband_ε2_from_800_to_2500_nm": 25}, "structure": {"cell": {"a": 8.357}, "sites": [["Y", "8c", 0.25, 0.25, 0.25], ["Rh", "2a", 0, 0, 0], ["Rh", "12d", 0.25, 0, 0.5], ["Ge", "12e", 0.3233, 0, 0]], "relaxed_in": "r²SCAN", "starting_structure": "a calculated one from the Open Quantum Materials Database"}, "ground_state": {"method": "r²SCAN", "program": "dft", "energy_above_hull_meV_per_atom": 0, "magnetic_order": "none"}, "notes_on_the_results": {"notes": ["The mean ε₁ first rises through zero at 0.41 eV, but with an ε₂ of 60 that is too damped to count as a plasmon. The lowest zero that is sharp, or has little loss, is the plasmon at 16.55 eV.", "Up to 8 eV, the mean ε₂ of the transitions between bands has a local peak of 29 at 1.8 eV. It is already over 1 at 0.3 eV, the lowest energy that is looked at, so no onset is given. A clear window, in which it stays under 1 just above the plasmon, is looked for only where the plasmon lies under 5 eV.", "The absorption of a small sphere of it in water has no strong, clear peak between 0.5 and 5 eV, but rises to 52 μm² per μm³ by 5 eV. The sphere's plasmon needs ε₁ near −3.5 and a small ε₂."]}, "run_times": {"this_property": ["r²SCAN single point with independent-particle optics (17 atoms, 6×6×6 k-mesh, 267 bands, k·p interpolation between the k-points): 2.5 min on 4 vCPUs (Intel Xeon)."]}}